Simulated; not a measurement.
{"formula": "CaZn2Ge2", "space_group": "I4/mmm", "property": "orbital make-up of the electronic states", "method": {"name": "r²SCAN, with Löwdin's projections of the states", "program": "our DFT code", "known_error": "In our tests on 61 crystals, our DFT code and VASP agreed within 0.05 eV on a centre and 1 point on a share nine times in ten, but another choice of orbitals often changes a share by 10 to 60% of itself, and typically moves a centre by 0.1 eV, or by 0.3 for an early metal's d and 0.7 for a metal's p."}, "notes": ["Our DFT code projects the states on free atoms' orbitals, made orthogonal by Löwdin's method, and our own script averages over energy, so counts and shares are approximate.", "A shell's centre is the mean energy of the middle 80% of its filled states, over all its element's atoms, and its marks are the means around their 10% and 90% points. Its count includes its share of the bonds, so a formally empty shell has one too.", "In our tests against measurement (in arXiv:1505.05245 and arXiv:2007.11150), r²SCAN put the d states of Zn and Cd 1.6 to 3.2 eV too high.", "Energies are from the Fermi level, and states are counted down to −17 eV. A shell may have gaps between its marks, so its centre is a mean and needn't be a level. Weight in a distant band can pull a mark far out, and the centre too.", "Densities of states are of both spins, and are converged to about 5%, except beside narrow peaks and in dips. Those at the Fermi level are averaged over about 0.1 eV, so beside a steep edge they take in its tail.", "The rest of the states lies in shells that aren't named, such as most elements' outer s, or in no orbital, as between the atoms. Most metals' empty p shells aren't projected on, so their neighbours' counts and shares take in part of that weight.", "The empty d shell of Ca is projected on for the shares, and not for the counts.", "The d shell of Ca is wide enough to take in part of the neighbours' states, so its weight at the Fermi level can be too high.", "The remaining notes are on the crystal's structure and ground state.", "A real form can lie above another if it is made at high pressure or temperature. DFT can also misrank two forms, as r²SCAN puts rutile above anatase, and hcp Co above bcc."], "caution": "The crystal's structure or ground state is in some doubt; see the notes after the results.", "values": {"filled_shells": {"Zn 3d": {"electrons_per_atom": 10.0, "centre_eV": -8.19, "lower_mark_eV": -8.5, "upper_mark_eV": -7.9}, "Ge 4s": {"electrons_per_atom": 1.6, "centre_eV": -9.43, "lower_mark_eV": -11.5, "upper_mark_eV": -3.9}, "Ge 4p": {"electrons_per_atom": 3.9, "centre_eV": -3.63, "lower_mark_eV": -7.6, "upper_mark_eV": -1.2}}, "states_at_the_fermi_level_per_eV_per_atom": 0.21, "mean_states_per_eV_per_atom_in_ranges_from_the_fermi_level": {"−1.5 to 0 eV": 0.2, "−0.3 to 0 eV": 0.2, "0 to 0.3 eV": 0.27, "0 to 1.5 eV": 0.34}, "shares_at_the_fermi_level_percent": {"Ge 4p": 39, "Ca 3d": 19, "Ge 4s": 10, "Zn 3d": 2, "the rest": 30}, "states_at_the_fermi_level_per_eV_per_atom_of_its_element": {"Ca 3d": 0.2, "Zn 3d": 0.009, "Ge 4s": 0.051, "Ge 4p": 0.2}}, "structure": {"cell": {"a": 4.257, "c": 10.584}, "sites": [["Ca", "2a", 0, 0, 0], ["Zn", "4d", 0, 0.5, 0.25], ["Ge", "4e", 0, 0, 0.3827]], "relaxed_in": "r²SCAN", "starting_structure": "a measured one from the Crystallography Open Database"}, "ground_state": {"method": "r²SCAN", "program": "our DFT code", "energy_above_hull_meV_per_atom": 23, "magnetic_order": "none"}, "notes_on_the_results": {"notes": ["Within 1.5 eV of the Fermi level the density of states, per eV and atom and averaged over about 0.1 eV, is highest (0.42) at +0.40 eV. Within 1.5 eV of the Fermi level it is lowest (0.15) at −0.40 eV.", "The remaining notes are on the crystal's structure and ground state.", "Another structure of this formula, one from Alexandria in space group P4/nmm, lies 6 meV per atom below the crystal."]}, "run_times": {"this_property": ["Our DFT code, r²SCAN single point with density of states, 2 runs (5 atoms, 9×9×9 k-mesh, 17×17×17 k-mesh for the density of states): 15 to 20 s each on 4 vCPUs (AMD EPYC).", "Of these, the runs added for the analysis of the shells used 60 vCPU-seconds.", "Of these, the runs added for the analysis of the Fermi level used 80 vCPU-seconds."]}}